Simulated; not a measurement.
{"material": "amorphous Si₆₀La₄₀ oxide", "family": "silicate glasses and oxynitrides", "design": {"base": "Si", "second": "La", "second_percent": 40, "third": null, "third_percent": 0, "fourth": null, "fourth_percent": 0, "nitrogen": 0}, "nominal_atomic_percent": {"La": 14.29, "O": 64.29, "Si": 21.43}, "method": "The learned potential PET-MAD-S 1.6 cooled 6 melts of about 98 atoms (starting temperature 3800 to 4300 K) at 83 to 94 K/ps, with its pressure corrected to DFT's, to 45% of their starting temperature, and then to 300 K in a few ps. r²SCAN+rVV10 then relaxed each glass's atoms and volume at 0 K. Springs kept the hot anions from pairing. So fast a quench leaves more disorder than a real glass has, and the composition may really crystallise or unmix. VASP then calculated the cells in r²SCAN+rVV10 at one k-point, without spin. A cell counts as relaxed if no force is over 0.15 eV/Å. A learned potential proposes how the ions follow a strain or a field, and directions in which it slides are pinned. That can leave one cell's modulus a fifth too high. The moduli are Voigt's averages, an upper bound. Neighbours are counted within 1.32 times the cation's usual distance to its three nearest anions, and their means are over the cations. The mean bond length averages each kind of bond's median. The formation energy is from the elements' crystals and molecules, whose runs had their own cutoff and k-meshes, with no correction. ε∞ and the Born charges are plain r²SCAN's. The spectrum is VASP's r²SCAN+U, with a U of 3 eV on La's 4f shell, in Dudarev's form. It is of independent electrons on a 2×2×2 mesh, with the empty bands raised by HSE06's shift from r²SCAN+U's levels. Tauc's line is fitted where α is 30,000 to 200,000 per cm, and no gap is given where it ends well below the cells' lowest transitions. The index is at 633 nm, from ε∞ in a finite field, with that spectrum's dispersion.", "check_against_measurements": {"summary": "Against measurements on dense films and bulk glasses of oxides and oxynitrides, this method's mean error, and its root-mean-square error in a change, were: density 1% low and 5% (45 cases); Young's modulus 18% low and 21% (29 cases); index 1% high and 3% (34 cases); dielectric constant κ 3% low and 37% (76 cases); Tauc gap 13% low and 23% (31 cases, and 1 with no value). Over amorphous materials of all sorts, they were 1% high and 2% for 50 bond lengths, and 1% high and 13% for 53 coordination numbers. No formation energy or thermal conductivity was compared. Those cases had no U on La, so the Tauc gap and the index with it haven't been compared with measurements.", "properties": {"density": {"bar": "met", "least_change_taken_as_resolved": "12%"}, "Young's modulus": {"bar": "missed, with an error in a change of 21% (23% among films), against a bar of 11% and 64% for predicting no change", "least_change_taken_as_resolved": "26%"}, "refractive index": {"bar": "missed, with an error in a change of 4.1% among films, against a bar of 3.5% and 19% for predicting no change", "least_change_taken_as_resolved": "7%"}, "dielectric constant κ": {"bar": "missed, with an error in a change of 37% (45% among films), against a bar of 15% and 90% for predicting no change", "least_change_taken_as_resolved": "57%"}, "Tauc gap": {"bar": "missed, with an error in a change of 23%, against a bar of 9% and 39% for predicting no change", "least_change_taken_as_resolved": "26%"}, "mean bond length": {"bar": "missed, with an error in a change of 2.7% among films, against a bar of 2% and 22% for predicting no change", "least_change_taken_as_resolved": "4%"}, "mean coordination number": {"bar": "missed, with an error in a change of 13% (15% among films), against a bar of 10% and 69% for predicting no change", "least_change_taken_as_resolved": "17%"}}}, "known_limit": "In the comparison with measurements, five of nine films with much La or Zr had a calculated κ of 1.6 to 1.8 times the measured one, though two of LaLuO₃ had a third too little. So a rise in κ that comes from adding either may not be real.", "density_g_per_cm3": {"mean": 4.252, "standard_error": 0.041, "cells": 6}, "youngs_modulus_gpa": {"mean": 69.821, "standard_error": 1.735, "cells": 6}, "refractive_index": {"mean": 1.759, "standard_error": 0.01, "cells": 4}, "static_dielectric_constant": {"mean": 12.398, "standard_error": 0.31, "cells": 4}, "tauc_gap_ev": {"mean": 6.272, "standard_error": 0.035, "cells": 4}, "mean_coordination": {"mean": 5.348, "standard_error": 0.017, "cells": 6}, "mean_bond_length_angstrom": {"mean": 2.123, "standard_error": 0.003, "cells": 6}, "formation_energy_ev_per_atom": {"mean": -3.32, "standard_error": 0.002, "cells": 6}, "reuss_lower_bound_on_youngs_modulus_gpa": 60.521, "neighbours": {"La": {"O": {"number": 7.321, "median_distance_angstrom": 2.53}}, "O": {"La": {"number": 1.627, "median_distance_angstrom": 2.53}, "Si": {"number": 1.344, "median_distance_angstrom": 1.629}}, "Si": {"O": {"number": 4.032, "median_distance_angstrom": 1.629}}}, "spectrum": {"note": "Near and below the gap it includes the defect states that so fast a quench leaves.", "photon_energy_ev": [5.3, 5.8, 6.3, 6.8, 7.3, 7.8, 8.3, 8.8, 9.3], "epsilon_2": [0.0, 0.004, 0.035, 0.201, 0.561, 1.356, 2.263, 2.821, 3.169]}, "notes_on_the_results": {"remarks": ["HSE06's highest filled and lowest empty levels at Γ, which may be a defect's, lie 5.68, 5.85, 5.75, 5.89 eV apart in the cells. It puts the six levels on each side of the gap 1.17 eV further apart, on average, than r²SCAN+U does.", "Tauc's line is fitted to the cells' mean r²SCAN+U spectrum of independent electrons, raised by that much, where α is 30,000 to 200,000 cm⁻¹. α first reaches 10,000 cm⁻¹ at 6.50 eV and 100,000 cm⁻¹ at 7.35 eV.", "The cells' own indices are 1.744, 1.770, 1.780, 1.741, and those cells' mean density is 4.268 g/cm³."]}, "run_times": ["melt and quench on the learned potential PET-MAD-S 1.6 (with VASP's single points, to correct its pressure), 6 runs (98 atoms): 3,628 to 8,881 s each on 4 vCPUs (AMD EPYC, Intel Xeon).", "r²SCAN+rVV10 relaxation in VASP, 6 runs (98 atoms): 406 to 2,047 s each on 16 vCPUs (AMD EPYC, Intel Xeon).", "r²SCAN response to a field in VASP, 4 runs (98 atoms): 1,529 to 2,501 s each on 16 vCPUs (AMD EPYC).", "r²SCAN response to a field in VASP (again, by damped steps, as the Born charges had missed their sum rule) (98 atoms): 1,460 s on 16 vCPUs (AMD EPYC).", "r²SCAN+rVV10 force constants in VASP, 4 runs (98 atoms): 522 to 1,142 s each on 16 vCPUs (AMD EPYC, Intel Xeon).", "r²SCAN+rVV10 elastic constants in VASP, 6 runs (98 atoms): 989 to 2,021 s each on 16 vCPUs (AMD EPYC, Intel Xeon).", "HSE06 levels in VASP, 4 runs (98 atoms): 249 to 378 s each on 16 vCPUs (AMD EPYC).", "r²SCAN+U levels in VASP, 4 runs (98 atoms): 260 to 318 s each on 4 vCPUs (AMD EPYC).", "r²SCAN+U optical spectrum in VASP, 4 runs (98 atoms): 592 to 1,735 s each on 16 vCPUs (AMD EPYC, Intel Xeon)."]}